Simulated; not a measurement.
{"material": "amorphous Hf₀.₈Sn₀.₂O₂ on 4H-SiC", "family": "amorphous insulators on GaN and silicon carbide", "design": {"channel": "4H-SiC", "host": "Hf", "guest": "Sn", "share": 0.2, "nitrogen": 0}, "what": "one periodic stack of amorphous Hf₀.₈Sn₀.₂O₂ and 4H-SiC(0001), with two interfaces", "formula": "Hf24Sn6C120H24O72Si120", "method": "Quenched from the melt with the learned potential PET-MAD, and partly relaxed in r²SCAN with the channel's inner planes held. The barriers use this stack's line-up, HSE06 edges for the channel, and dielectric-dependent PBE0 edges for the vibrating glass. The channel is two mirrored halves, whose backs are capped with hydrogen and face each other across a gap.", "check_against_measurements": {"summary": "Barriers for holes were compared with 18 photoemission values from three groups, mostly of simple oxides on GaN. A change of insulator within one group's values was 0.63 eV off, against 1.03 eV for predicting no change, but among the metal oxides alone it was hardly better than predicting no change. Barriers for electrons failed the same check (1.6 eV off, no better than no change), and oxynitrides, the interface's own dipole and the other properties are unchecked.", "properties": {"barrier for holes": {"bar": "missed, with an error in a change of 0.63 eV, where 0.5 was allowed and predicting no change gives 1.03", "least_change_taken_as_resolved": "0.65 eV"}}, "failed": {"barrier for electrons": "an error in a change of 1.63 eV, against a bar of 0.50 and 1.60 for predicting no change"}}, "known_limit": "Against 12 measured cases on GaN and SiC, ten of this method's conduction edges were within about 0.8 eV, as often high as low. MgO's was about 3 eV too low, and that of an oxide of Al and Ti 1.5 eV too high. So a change in the barrier for electrons between insulators was no better than predicting none.", "caveats": ["By our own rule, a cell is partly crystallised if its cations' strongest Bragg peak is over half a perfect crystal's. Glassy ones have 0.15 to 0.4 of it, and some lie between.", "The hybrid's gaps of these glasses can miss those of real films by about 2 eV either way. Silica's is 9.9 eV against a measured 8.9 (Afanas'ev and Stesmans, 2000), and MgO's barriers on GaN are 2.3 eV for holes and 0.1 for electrons, against a measured 1.2 and 2.8 (Supardan and colleagues, 2019)."], "against_photoemission": "This very pair wasn't compared. In the check's HfO₂ on 4H-SiC, the insulator's conduction edge over the channel's valence edge is 0.23 eV above one group's measured value, and the barrier for holes is 0.57 eV above one group's measured value. This design may miss by another amount.", "quench_ps": 13.8, "partly_crystallised": false, "strongest_bragg_peak_of_the_cations": 0.305, "barriers_ev": {"electrons": null, "holes": null}, "r2scan_gap_at_one_k_point_ev": 0.02, "largest_force_left_ev_angstrom": 0.1, "structure_from_learned_potential": {"lattice_angstrom": [[9.228, 5.328, 0.0], [-9.228, 5.328, 0.0], [0.0, 0.0, 43.407]], "sites_fractional": [["Si", 0.9998, 0.5044, 0.6321], ["Si", 0.1631, 0.8364, 0.6315], ["Si", 1.0, 0.0041, 0.6321], ["Si", 0.1661, 0.3359, 0.6315], ["Si", 0.334, 0.6767, 0.6323], ["Si", 0.3358, 0.1743, 0.6324], ["Si", 0.5004, 0.5081, 0.6315], ["Si", 0.6674, 0.839, 0.632], ["Si", 0.4994, 0.0066, 0.6322], ["Si", 0.6689, 0.338, 0.6305], ["Si", 0.8338, 0.6684, 0.6326], ["Si", 0.8325, 0.1686, 0.6318], ["C", 0.1668, 0.6714, 0.6168], ["C", 0.332, 0.005, 0.6175], ["C", 0.1686, 0.1704, 0.6169], ["C", 0.3322, 0.5063, 0.6175], ["C", 0.5007, 0.8401, 0.617], ["C", 0.5006, 0.3398, 0.617], ["C", 0.668, 0.671, 0.6174], ["C", 0.8336, 0.0028, 0.6166], ["C", 0.6664, 0.169, 0.6166], ["C", 0.8342, 0.5037, 0.6163], ["C", 0.9983, 0.8364, 0.6171], ["C", 0.0002, 0.3367, 0.6172], ["Si", 0.1668, 0.6673, 0.5737], ["Si", 0.3329, 0.0009, 0.5739], ["Si", 0.1671, 0.167, 0.5737], ["Si", 0.3329, 0.5012, 0.5739], ["Si", 0.5001, 0.8347, 0.5738], ["Si", 0.4998, 0.3345, 0.5736], ["Si", 0.6671, 0.6673, 0.5739], ["Si", 0.8332, 0.0002, 0.5737], ["Si", 0.6666, 0.1665, 0.5736], ["Si", 0.8336, 0.5008, 0.5735], ["Si", 0.9994, 0.8337, 0.5738], ["Si", 1.0, 0.3339, 0.5738], ["C", 0.1667, 0.5, 0.559], ["C", 0.3333, 0.8333, 0.559], ["C", 0.1667, 1.0, 0.559], ["C", 0.3333, 0.3333, 0.559], ["C", 0.5, 0.6667, 0.559], ["C", 0.5, 0.1667, 0.559], ["C", 0.6667, 0.5, 0.559], ["C", 0.8333, 0.8333, 0.559], ["C", 0.6667, 1.0, 0.559], ["C", 0.8333, 0.3333, 0.559], ["C", 0.0, 0.6667, 0.559], ["C", 0.0, 0.1667, 0.559], ["Si", 0.1667, 0.5, 0.5153], ["Si", 0.3333, 0.8333, 0.5153], ["Si", 0.1667, 1.0, 0.5153], ["Si", 0.3333, 0.3333, 0.5153], ["Si", 0.5, 0.6667, 0.5153], ["Si", 0.5, 0.1667, 0.5153], ["Si", 0.6667, 0.5, 0.5153], ["Si", 0.8333, 0.8333, 0.5153], ["Si", 0.6667, 1.0, 0.5153], ["Si", 0.8333, 0.3333, 0.5153], ["Si", 0.0, 0.6667, 0.5153], ["Si", 0.0, 0.1667, 0.5153], ["C", 0.1667, 0.6667, 0.5008], ["C", 0.3333, 0.0, 0.5008], ["C", 0.1667, 0.1667, 0.5008], ["C", 0.3333, 0.5, 0.5008], ["C", 0.5, 0.8333, 0.5008], ["C", 0.5, 0.3333, 0.5008], ["C", 0.6667, 0.6667, 0.5008], ["C", 0.8333, 0.0, 0.5008], ["C", 0.6667, 0.1667, 0.5008], ["C", 0.8333, 0.5, 0.5008], ["C", 0.0, 0.8333, 0.5008], ["C", 0.0, 0.3333, 0.5008], ["Si", 0.1667, 0.6667, 0.4573], ["Si", 0.3333, 0.0, 0.4573], ["Si", 0.1667, 0.1667, 0.4573], ["Si", 0.3333, 0.5, 0.4573], ["Si", 0.5, 0.8333, 0.4573], ["Si", 0.5, 0.3333, 0.4573], ["Si", 0.6667, 0.6667, 0.4573], ["Si", 0.8333, 0.0, 0.4573], ["Si", 0.6667, 0.1667, 0.4573], ["Si", 0.8333, 0.5, 0.4573], ["Si", 0.0, 0.8333, 0.4573], ["Si", 0.0, 0.3333, 0.4573], ["C", 1.0, 0.5, 0.4429], ["C", 0.1667, 0.8333, 0.4429], ["C", 0.0, 0.0, 0.4429], ["C", 0.1667, 0.3333, 0.4429], ["C", 0.3333, 0.6667, 0.4429], ["C", 0.3333, 0.1667, 0.4429], ["C", 0.5, 0.5, 0.4429], ["C", 0.6667, 0.8333, 0.4429], ["C", 0.5, 1.0, 0.4429], ["C", 0.6667, 0.3333, 0.4429], ["C", 0.8333, 0.6667, 0.4429], ["C", 0.8333, 0.1667, 0.4429], ["Si", 1.0, 0.5, 0.3993], ["Si", 0.1667, 0.8333, 0.3993], ["Si", 0.0, 0.0, 0.3993], ["Si", 0.1667, 0.3333, 0.3993], ["Si", 0.3333, 0.6667, 0.3993], ["Si", 0.3333, 0.1667, 0.3993], ["Si", 0.5, 0.5, 0.3993], ["Si", 0.6667, 0.8333, 0.3993], ["Si", 0.5, 1.0, 0.3993], ["Si", 0.6667, 0.3333, 0.3993], ["Si", 0.8333, 0.6667, 0.3993], ["Si", 0.8333, 0.1667, 0.3993], ["C", 0.1667, 0.6667, 0.3848], ["C", 0.3333, 0.0, 0.3848], ["C", 0.1667, 0.1667, 0.3848], ["C", 0.3333, 0.5, 0.3848], ["C", 0.5, 0.8333, 0.3848], ["C", 0.5, 0.3333, 0.3848], ["C", 0.6667, 0.6667, 0.3848], ["C", 0.8333, 0.0, 0.3848], ["C", 0.6667, 0.1667, 0.3848], ["C", 0.8333, 0.5, 0.3848], ["C", 0.0, 0.8333, 0.3848], ["C", 0.0, 0.3333, 0.3848], ["H", 0.1667, 0.6667, 0.3601], ["H", 0.3333, 0.0, 0.3601], ["H", 0.1667, 0.1667, 0.3601], ["H", 0.3333, 0.5, 0.3601], ["H", 0.5, 0.8333, 0.3601], ["H", 0.5, 0.3333, 0.3601], ["H", 0.6667, 0.6667, 0.3601], ["H", 0.8333, 0.0, 0.3601], ["H", 0.6667, 0.1667, 0.3601], ["H", 0.8333, 0.5, 0.3601], ["H", 0.0, 0.8333, 0.3601], ["H", 0.0, 0.3333, 0.3601], ["Si", 0.9995, 0.5008, 0.9996], ["Si", 0.1664, 0.8326, 0.0006], ["Si", 0.9989, 0.998, 0.001], ["Si", 0.1658, 0.3362, 0.999], ["Si", 0.3328, 0.6671, 0.0004], ["Si", 0.3348, 0.1652, 0.9988], ["Si", 0.4989, 0.499, 0.9993], ["Si", 0.6648, 0.8359, 0.9993], ["Si", 0.4994, 0.001, 0.0002], ["Si", 0.6619, 0.3313, 0.9978], ["Si", 0.8324, 0.6662, 0.9996], ["Si", 0.8352, 0.1688, 0.9998], ["C", 0.1663, 0.6662, 0.0149], ["C", 0.3333, 0.9997, 0.0148], ["C", 0.1672, 0.168, 0.0132], ["C", 0.3334, 0.5007, 0.0144], ["C", 0.4984, 0.834, 0.0147], ["C", 0.4988, 0.3332, 0.0143], ["C", 0.6654, 0.6678, 0.0136], ["C", 0.8327, 0.0002, 0.0147], ["C", 0.6665, 0.1673, 0.0138], ["C", 0.8304, 0.4978, 0.0134], ["C", 0.9993, 0.8324, 0.0154], ["C", 1.0, 0.3348, 0.0148], ["Si", 0.1666, 0.6665, 0.058], ["Si", 0.3335, 0.0001, 0.0579], ["Si", 0.1671, 0.1672, 0.0573], ["Si", 0.3333, 0.5, 0.0577], ["Si", 0.4997, 0.8335, 0.0579], ["Si", 0.4999, 0.3333, 0.0575], ["Si", 0.6664, 0.6669, 0.0574], ["Si", 0.833, 0.9999, 0.0579], ["Si", 0.6667, 0.1671, 0.0574], ["Si", 0.8324, 0.4991, 0.0572], ["Si", 0.9998, 0.833, 0.0581], ["Si", 0.0, 0.3337, 0.0578], ["C", 0.1667, 0.5, 0.0724], ["C", 0.3333, 0.8333, 0.0724], ["C", 0.1667, 1.0, 0.0724], ["C", 0.3333, 0.3333, 0.0724], ["C", 0.5, 0.6667, 0.0724], ["C", 0.5, 0.1667, 0.0724], ["C", 0.6667, 0.5, 0.0724], ["C", 0.8333, 0.8333, 0.0724], ["C", 0.6667, 1.0, 0.0724], ["C", 0.8333, 0.3333, 0.0724], ["C", 0.0, 0.6667, 0.0724], ["C", 0.0, 0.1667, 0.0724], ["Si", 0.1667, 0.5, 0.116], ["Si", 0.3333, 0.8333, 0.116], ["Si", 0.1667, 1.0, 0.116], ["Si", 0.3333, 0.3333, 0.116], ["Si", 0.5, 0.6667, 0.116], ["Si", 0.5, 0.1667, 0.116], ["Si", 0.6667, 0.5, 0.116], ["Si", 0.8333, 0.8333, 0.116], ["Si", 0.6667, 1.0, 0.116], ["Si", 0.8333, 0.3333, 0.116], ["Si", 0.0, 0.6667, 0.116], ["Si", 0.0, 0.1667, 0.116], ["C", 0.1667, 0.6667, 0.1305], ["C", 0.3333, 0.0, 0.1305], ["C", 0.1667, 0.1667, 0.1305], ["C", 0.3333, 0.5, 0.1305], ["C", 0.5, 0.8333, 0.1305], ["C", 0.5, 0.3333, 0.1305], ["C", 0.6667, 0.6667, 0.1305], ["C", 0.8333, 0.0, 0.1305], ["C", 0.6667, 0.1667, 0.1305], ["C", 0.8333, 0.5, 0.1305], ["C", 0.0, 0.8333, 0.1305], ["C", 0.0, 0.3333, 0.1305], ["Si", 0.1667, 0.6667, 0.174], ["Si", 0.3333, 0.0, 0.174], ["Si", 0.1667, 0.1667, 0.174], ["Si", 0.3333, 0.5, 0.174], ["Si", 0.5, 0.8333, 0.174], ["Si", 0.5, 0.3333, 0.174], ["Si", 0.6667, 0.6667, 0.174], ["Si", 0.8333, 0.0, 0.174], ["Si", 0.6667, 0.1667, 0.174], ["Si", 0.8333, 0.5, 0.174], ["Si", 0.0, 0.8333, 0.174], ["Si", 0.0, 0.3333, 0.174], ["C", 1.0, 0.5, 0.1884], ["C", 0.1667, 0.8333, 0.1884], ["C", 0.0, 0.0, 0.1884], ["C", 0.1667, 0.3333, 0.1884], ["C", 0.3333, 0.6667, 0.1884], ["C", 0.3333, 0.1667, 0.1884], ["C", 0.5, 0.5, 0.1884], ["C", 0.6667, 0.8333, 0.1884], ["C", 0.5, 1.0, 0.1884], ["C", 0.6667, 0.3333, 0.1884], ["C", 0.8333, 0.6667, 0.1884], ["C", 0.8333, 0.1667, 0.1884], ["Si", 1.0, 0.5, 0.232], ["Si", 0.1667, 0.8333, 0.232], ["Si", 0.0, 0.0, 0.232], ["Si", 0.1667, 0.3333, 0.232], ["Si", 0.3333, 0.6667, 0.232], ["Si", 0.3333, 0.1667, 0.232], ["Si", 0.5, 0.5, 0.232], ["Si", 0.6667, 0.8333, 0.232], ["Si", 0.5, 1.0, 0.232], ["Si", 0.6667, 0.3333, 0.232], ["Si", 0.8333, 0.6667, 0.232], ["Si", 0.8333, 0.1667, 0.232], ["C", 0.1667, 0.6667, 0.2466], ["C", 0.3333, 0.0, 0.2466], ["C", 0.1667, 0.1667, 0.2466], ["C", 0.3333, 0.5, 0.2466], ["C", 0.5, 0.8333, 0.2466], ["C", 0.5, 0.3333, 0.2466], ["C", 0.6667, 0.6667, 0.2466], ["C", 0.8333, 0.0, 0.2466], ["C", 0.6667, 0.1667, 0.2466], ["C", 0.8333, 0.5, 0.2466], ["C", 0.0, 0.8333, 0.2466], ["C", 0.0, 0.3333, 0.2466], ["H", 0.1667, 0.6667, 0.2712], ["H", 0.3333, 0.0, 0.2712], ["H", 0.1667, 0.1667, 0.2712], ["H", 0.3333, 0.5, 0.2712], ["H", 0.5, 0.8333, 0.2712], ["H", 0.5, 0.3333, 0.2712], ["H", 0.6667, 0.6667, 0.2712], ["H", 0.8333, 0.0, 0.2712], ["H", 0.6667, 0.1667, 0.2712], ["H", 0.8333, 0.5, 0.2712], ["H", 0.0, 0.8333, 0.2712], ["H", 0.0, 0.3333, 0.2712], ["O", 0.0002, 0.6885, 0.8999], ["Hf", 0.8317, 0.3149, 0.754], ["O", 0.3022, 0.8945, 0.7876], ["O", 0.6832, 0.2566, 0.9026], ["O", 0.3547, 0.1939, 0.6708], ["O", 0.0157, 0.4473, 0.8978], ["Hf", 0.8144, 0.6129, 0.8177], ["Hf", 0.7003, 0.5472, 0.7451], ["O", 0.4847, 0.0163, 0.6699], ["O", 0.282, 0.6978, 0.9059], ["O", 0.49, 0.5191, 0.6693], ["O", 0.6454, 0.8986, 0.8538], ["O", 0.8739, 0.0044, 0.7307], ["O", 0.0164, 0.7379, 0.8059], ["O", 0.4074, 0.2637, 0.9038], ["O", 0.6963, 0.9775, 0.9091], ["O", 0.9809, 0.3236, 0.7237], ["Sn", 0.2187, 0.8307, 0.8834], ["O", 0.8739, 0.8725, 0.9105], ["Hf", 0.54, 0.1999, 0.7003], ["O", 0.8365, 0.9855, 0.7982], ["Hf", 0.247, 0.0325, 0.8077], ["O", 0.6918, 0.1674, 0.7872], ["O", 0.0028, 0.0172, 0.669], ["O", 0.9984, 0.3145, 0.7821], ["O", 0.1686, 0.3795, 0.8374], ["O", 0.4975, 0.9994, 0.9617], ["Hf", 0.9112, 0.8977, 0.7615], ["O", 0.5299, 0.1215, 0.8451], ["O", 0.991, 0.9853, 0.9631], ["O", 0.8366, 0.6637, 0.6698], ["O", 0.4448, 0.9769, 0.9031], ["Hf", 0.6504, 0.8158, 0.8123], ["O", 0.5146, 0.36, 0.7219], ["O", 0.5275, 0.6873, 0.9093], ["O", 0.212, 0.6987, 0.847], ["O", 0.4455, 0.1638, 0.7863], ["Hf", 0.31, 0.8462, 0.7006], ["O", 0.8361, 0.1636, 0.6687], ["O", 0.204, 0.9567, 0.8517], ["O", 0.7746, 0.4496, 0.782], ["Hf", 0.5138, 0.7098, 0.7012], ["Hf", 0.1527, 0.4965, 0.9335], ["O", 0.1768, 0.9701, 0.9087], ["Sn", 0.9651, 0.6336, 0.699], ["Hf", 0.9726, 0.1483, 0.6979], ["O", 0.4451, 0.6093, 0.8413], ["Hf", 0.9676, 0.1887, 0.8223], ["O", 0.1662, 0.3542, 0.9619], ["O", 0.5299, 0.8562, 0.7864], ["O", 0.0135, 0.5081, 0.9623], ["O", 0.8101, 0.4584, 0.7235], ["Hf", 0.4914, 0.8361, 0.9321], ["O", 0.3418, 0.1571, 0.9619], ["Hf", 0.893, 0.058, 0.9321], ["O", 0.6822, 0.5579, 0.8981], ["O", 0.3285, 0.5196, 0.7182], ["O", 0.8417, 0.6724, 0.9625], ["O", 0.0336, 0.0797, 0.8471], ["O", 0.3463, 0.7033, 0.6698], ["O", 0.8054, 0.46, 0.8478], ["O", 0.1666, 0.3228, 0.6691], ["O", 0.4714, 0.8437, 0.7259], ["O", 0.1707, 0.2321, 0.7248], ["O", 0.3348, 0.6709, 0.962], ["O", 0.6254, 0.6645, 0.7287], ["O", 0.4958, 0.495, 0.9619], ["Hf", 0.501, 0.003, 0.7634], ["O", 0.8325, 0.2062, 0.8493], ["O", 0.9008, 0.7285, 0.7353], ["O", 0.0589, 0.1668, 0.9064], ["O", 0.7649, 0.7366, 0.8435], ["O", 0.1585, 0.8288, 0.9635], ["Sn", 0.4923, 0.1648, 0.9318], ["O", 0.6568, 0.8329, 0.669], ["Hf", 0.7056, 0.7788, 0.8838], ["Sn", 0.3442, 0.354, 0.6969], ["O", 0.1565, 0.8299, 0.6691], ["O", 0.7376, 0.7029, 0.7836], ["O", 0.3149, 0.2199, 0.837], ["O", 0.6579, 0.161, 0.7307], ["O", 0.1439, 0.6941, 0.7236], ["Hf", 0.0023, 0.8149, 0.9356], ["O", 0.6466, 0.3207, 0.9605], ["O", 0.5811, 0.4484, 0.8164], ["O", 0.0024, 0.5119, 0.6689], ["O", 0.3763, 0.0266, 0.7257], ["Hf", 0.8354, 0.4705, 0.8922], ["O", 0.1025, 0.026, 0.7794], ["O", 0.6648, 0.3283, 0.6673], ["O", 0.2872, 0.4509, 0.9015], ["Hf", 0.6531, 0.0868, 0.8727], ["Sn", 0.1684, 0.6784, 0.7953], ["Hf", 0.6153, 0.2728, 0.8137], ["O", 0.6543, 0.8501, 0.9622], ["Hf", 0.3782, 0.415, 0.82], ["O", 0.3174, 0.407, 0.7785], ["Sn", 0.2545, 0.5528, 0.8657], ["Hf", 0.1704, 0.3926, 0.7488], ["O", 0.8499, 0.171, 0.9627], ["Hf", 0.188, 0.1262, 0.8785], ["Hf", 0.4821, 0.4727, 0.9175]]}, "structure_after_r2scan": {"lattice_angstrom": [[9.228, 5.328, 0.0], [-9.228, 5.328, 0.0], [0.0, 0.0, 43.407]], "sites_fractional": [["Si", 0.9993, 0.5025, 0.6323], ["Si", 0.1634, 0.8354, 0.6315], ["Si", 0.9997, 0.0029, 0.6325], ["Si", 0.1653, 0.334, 0.6319], ["Si", 0.333, 0.6738, 0.6324], ["Si", 0.3352, 0.1719, 0.6326], ["Si", 0.4992, 0.5051, 0.6321], ["Si", 0.6663, 0.8362, 0.6326], ["Si", 0.4987, 0.0043, 0.6324], ["Si", 0.6677, 0.3357, 0.6311], ["Si", 0.834, 0.6671, 0.6331], ["Si", 0.832, 0.1676, 0.632], ["C", 0.1651, 0.6684, 0.6168], ["C", 0.3309, 0.0027, 0.6174], ["C", 0.167, 0.1676, 0.617], ["C", 0.3307, 0.5032, 0.6176], ["C", 0.4991, 0.8371, 0.6171], ["C", 0.4993, 0.3372, 0.6171], ["C", 0.6665, 0.6679, 0.6177], ["C", 0.8314, 0.9997, 0.6168], ["C", 0.665, 0.1665, 0.6168], ["C", 0.8323, 0.5007, 0.6165], ["C", 0.9968, 0.8342, 0.6172], ["C", 0.9987, 0.3341, 0.6173], ["Si", 0.167, 0.6672, 0.5738], ["Si", 0.3333, 0.001, 0.5739], ["Si", 0.1674, 0.167, 0.5738], ["Si", 0.3331, 0.5011, 0.574], ["Si", 0.5005, 0.8348, 0.5739], ["Si", 0.5002, 0.3346, 0.5738], ["Si", 0.6674, 0.6672, 0.5741], ["Si", 0.8333, 0.0002, 0.5738], ["Si", 0.6668, 0.1666, 0.5737], ["Si", 0.8337, 0.5007, 0.5736], ["Si", 0.9997, 0.8339, 0.5739], ["Si", 0.0003, 0.334, 0.5739], ["C", 0.1667, 0.5, 0.559], ["C", 0.3333, 0.8333, 0.559], ["C", 0.1667, 1.0, 0.559], ["C", 0.3333, 0.3333, 0.559], ["C", 0.5, 0.6667, 0.559], ["C", 0.5, 0.1667, 0.559], ["C", 0.6667, 0.5, 0.559], ["C", 0.8333, 0.8333, 0.559], ["C", 0.6667, 1.0, 0.559], ["C", 0.8333, 0.3333, 0.559], ["C", 0.0, 0.6667, 0.559], ["C", 0.0, 0.1667, 0.559], ["Si", 0.1667, 0.5, 0.5153], ["Si", 0.3333, 0.8333, 0.5153], ["Si", 0.1667, 1.0, 0.5153], ["Si", 0.3333, 0.3333, 0.5153], ["Si", 0.5, 0.6667, 0.5153], ["Si", 0.5, 0.1667, 0.5153], ["Si", 0.6667, 0.5, 0.5153], ["Si", 0.8333, 0.8333, 0.5153], ["Si", 0.6667, 1.0, 0.5153], ["Si", 0.8333, 0.3333, 0.5153], ["Si", 0.0, 0.6667, 0.5153], ["Si", 0.0, 0.1667, 0.5153], ["C", 0.1667, 0.6667, 0.5008], ["C", 0.3333, 0.0, 0.5008], ["C", 0.1667, 0.1667, 0.5008], ["C", 0.3333, 0.5, 0.5008], ["C", 0.5, 0.8333, 0.5008], ["C", 0.5, 0.3333, 0.5008], ["C", 0.6667, 0.6667, 0.5008], ["C", 0.8333, 0.0, 0.5008], ["C", 0.6667, 0.1667, 0.5008], ["C", 0.8333, 0.5, 0.5008], ["C", 0.0, 0.8333, 0.5008], ["C", 0.0, 0.3333, 0.5008], ["Si", 0.1667, 0.6667, 0.4573], ["Si", 0.3333, 0.0, 0.4573], ["Si", 0.1667, 0.1667, 0.4573], ["Si", 0.3333, 0.5, 0.4573], ["Si", 0.5, 0.8333, 0.4573], ["Si", 0.5, 0.3333, 0.4573], ["Si", 0.6667, 0.6667, 0.4573], ["Si", 0.8333, 0.0, 0.4573], ["Si", 0.6667, 0.1667, 0.4573], ["Si", 0.8333, 0.5, 0.4573], ["Si", 0.0, 0.8333, 0.4573], ["Si", 0.0, 0.3333, 0.4573], ["C", 1.0, 0.5, 0.4429], ["C", 0.1667, 0.8333, 0.4429], ["C", 0.0, 0.0, 0.4429], ["C", 0.1667, 0.3333, 0.4429], ["C", 0.3333, 0.6667, 0.4429], ["C", 0.3333, 0.1667, 0.4429], ["C", 0.5, 0.5, 0.4429], ["C", 0.6667, 0.8333, 0.4429], ["C", 0.5, 1.0, 0.4429], ["C", 0.6667, 0.3333, 0.4429], ["C", 0.8333, 0.6667, 0.4429], ["C", 0.8333, 0.1667, 0.4429], ["Si", 1.0, 0.5, 0.3993], ["Si", 0.1667, 0.8333, 0.3993], ["Si", 0.0, 0.0, 0.3993], ["Si", 0.1667, 0.3333, 0.3993], ["Si", 0.3333, 0.6667, 0.3993], ["Si", 0.3333, 0.1667, 0.3993], ["Si", 0.5, 0.5, 0.3993], ["Si", 0.6667, 0.8333, 0.3993], ["Si", 0.5, 1.0, 0.3993], ["Si", 0.6667, 0.3333, 0.3993], ["Si", 0.8333, 0.6667, 0.3993], ["Si", 0.8333, 0.1667, 0.3993], ["C", 0.1667, 0.6667, 0.3848], ["C", 0.3333, 0.0, 0.3848], ["C", 0.1667, 0.1667, 0.3848], ["C", 0.3333, 0.5, 0.3848], ["C", 0.5, 0.8333, 0.3848], ["C", 0.5, 0.3333, 0.3848], ["C", 0.6667, 0.6667, 0.3848], ["C", 0.8333, 0.0, 0.3848], ["C", 0.6667, 0.1667, 0.3848], ["C", 0.8333, 0.5, 0.3848], ["C", 0.0, 0.8333, 0.3848], ["C", 0.0, 0.3333, 0.3848], ["H", 0.1667, 0.6667, 0.3601], ["H", 0.3333, 0.0, 0.3601], ["H", 0.1667, 0.1667, 0.3601], ["H", 0.3333, 0.5, 0.3601], ["H", 0.5, 0.8333, 0.3601], ["H", 0.5, 0.3333, 0.3601], ["H", 0.6667, 0.6667, 0.3601], ["H", 0.8333, 0.0, 0.3601], ["H", 0.6667, 0.1667, 0.3601], ["H", 0.8333, 0.5, 0.3601], ["H", 0.0, 0.8333, 0.3601], ["H", 0.0, 0.3333, 0.3601], ["Si", 0.0015, 0.4988, 0.9993], ["Si", 0.1689, 0.8312, 0.0007], ["Si", 0.0013, 0.9965, 0.0005], ["Si", 0.168, 0.3336, 0.9991], ["Si", 0.3351, 0.6653, 0.0007], ["Si", 0.3377, 0.1635, 0.9983], ["Si", 0.5006, 0.4968, 0.9995], ["Si", 0.6665, 0.8331, 0.9996], ["Si", 0.5019, 0.9987, 0.0001], ["Si", 0.6646, 0.3297, 0.9975], ["Si", 0.8345, 0.6646, 0.9994], ["Si", 0.8381, 0.166, 0.9987], ["C", 0.1674, 0.6638, 0.0149], ["C", 0.3351, 0.9977, 0.0148], ["C", 0.1688, 0.1654, 0.013], ["C", 0.3345, 0.4981, 0.0145], ["C", 0.4998, 0.8318, 0.0149], ["C", 0.5003, 0.3307, 0.0143], ["C", 0.6667, 0.6649, 0.0137], ["C", 0.8344, 0.9978, 0.0144], ["C", 0.669, 0.1653, 0.0134], ["C", 0.8321, 0.4957, 0.0132], ["C", 0.0007, 0.8307, 0.0151], ["C", 0.0008, 0.3321, 0.0145], ["Si", 0.167, 0.6663, 0.0579], ["Si", 0.3341, 0.0002, 0.0578], ["Si", 0.1678, 0.1671, 0.0571], ["Si", 0.3337, 0.4998, 0.0577], ["Si", 0.5001, 0.8335, 0.058], ["Si", 0.5005, 0.3331, 0.0574], ["Si", 0.6671, 0.6667, 0.0574], ["Si", 0.8338, 1.0, 0.0577], ["Si", 0.6677, 0.1672, 0.0572], ["Si", 0.833, 0.4991, 0.0571], ["Si", 0.0002, 0.8332, 0.058], ["Si", 0.0004, 0.3335, 0.0576], ["C", 0.1667, 0.5, 0.0724], ["C", 0.3333, 0.8333, 0.0724], ["C", 0.1667, 1.0, 0.0724], ["C", 0.3333, 0.3333, 0.0724], ["C", 0.5, 0.6667, 0.0724], ["C", 0.5, 0.1667, 0.0724], ["C", 0.6667, 0.5, 0.0724], ["C", 0.8333, 0.8333, 0.0724], ["C", 0.6667, 1.0, 0.0724], ["C", 0.8333, 0.3333, 0.0724], ["C", 0.0, 0.6667, 0.0724], ["C", 0.0, 0.1667, 0.0724], ["Si", 0.1667, 0.5, 0.116], ["Si", 0.3333, 0.8333, 0.116], ["Si", 0.1667, 1.0, 0.116], ["Si", 0.3333, 0.3333, 0.116], ["Si", 0.5, 0.6667, 0.116], ["Si", 0.5, 0.1667, 0.116], ["Si", 0.6667, 0.5, 0.116], ["Si", 0.8333, 0.8333, 0.116], ["Si", 0.6667, 1.0, 0.116], ["Si", 0.8333, 0.3333, 0.116], ["Si", 0.0, 0.6667, 0.116], ["Si", 0.0, 0.1667, 0.116], ["C", 0.1667, 0.6667, 0.1305], ["C", 0.3333, 0.0, 0.1305], ["C", 0.1667, 0.1667, 0.1305], ["C", 0.3333, 0.5, 0.1305], ["C", 0.5, 0.8333, 0.1305], ["C", 0.5, 0.3333, 0.1305], ["C", 0.6667, 0.6667, 0.1305], ["C", 0.8333, 0.0, 0.1305], ["C", 0.6667, 0.1667, 0.1305], ["C", 0.8333, 0.5, 0.1305], ["C", 0.0, 0.8333, 0.1305], ["C", 0.0, 0.3333, 0.1305], ["Si", 0.1667, 0.6667, 0.174], ["Si", 0.3333, 0.0, 0.174], ["Si", 0.1667, 0.1667, 0.174], ["Si", 0.3333, 0.5, 0.174], ["Si", 0.5, 0.8333, 0.174], ["Si", 0.5, 0.3333, 0.174], ["Si", 0.6667, 0.6667, 0.174], ["Si", 0.8333, 0.0, 0.174], ["Si", 0.6667, 0.1667, 0.174], ["Si", 0.8333, 0.5, 0.174], ["Si", 0.0, 0.8333, 0.174], ["Si", 0.0, 0.3333, 0.174], ["C", 1.0, 0.5, 0.1884], ["C", 0.1667, 0.8333, 0.1884], ["C", 0.0, 0.0, 0.1884], ["C", 0.1667, 0.3333, 0.1884], ["C", 0.3333, 0.6667, 0.1884], ["C", 0.3333, 0.1667, 0.1884], ["C", 0.5, 0.5, 0.1884], ["C", 0.6667, 0.8333, 0.1884], ["C", 0.5, 1.0, 0.1884], ["C", 0.6667, 0.3333, 0.1884], ["C", 0.8333, 0.6667, 0.1884], ["C", 0.8333, 0.1667, 0.1884], ["Si", 1.0, 0.5, 0.232], ["Si", 0.1667, 0.8333, 0.232], ["Si", 0.0, 0.0, 0.232], ["Si", 0.1667, 0.3333, 0.232], ["Si", 0.3333, 0.6667, 0.232], ["Si", 0.3333, 0.1667, 0.232], ["Si", 0.5, 0.5, 0.232], ["Si", 0.6667, 0.8333, 0.232], ["Si", 0.5, 1.0, 0.232], ["Si", 0.6667, 0.3333, 0.232], ["Si", 0.8333, 0.6667, 0.232], ["Si", 0.8333, 0.1667, 0.232], ["C", 0.1667, 0.6667, 0.2466], ["C", 0.3333, 0.0, 0.2466], ["C", 0.1667, 0.1667, 0.2466], ["C", 0.3333, 0.5, 0.2466], ["C", 0.5, 0.8333, 0.2466], ["C", 0.5, 0.3333, 0.2466], ["C", 0.6667, 0.6667, 0.2466], ["C", 0.8333, 0.0, 0.2466], ["C", 0.6667, 0.1667, 0.2466], ["C", 0.8333, 0.5, 0.2466], ["C", 0.0, 0.8333, 0.2466], ["C", 0.0, 0.3333, 0.2466], ["H", 0.1667, 0.6667, 0.2712], ["H", 0.3333, 0.0, 0.2712], ["H", 0.1667, 0.1667, 0.2712], ["H", 0.3333, 0.5, 0.2712], ["H", 0.5, 0.8333, 0.2712], ["H", 0.5, 0.3333, 0.2712], ["H", 0.6667, 0.6667, 0.2712], ["H", 0.8333, 0.0, 0.2712], ["H", 0.6667, 0.1667, 0.2712], ["H", 0.8333, 0.5, 0.2712], ["H", 0.0, 0.8333, 0.2712], ["H", 0.0, 0.3333, 0.2712], ["O", 0.0053, 0.6775, 0.9013], ["Hf", 0.8188, 0.2965, 0.7564], ["O", 0.2867, 0.8756, 0.7876], ["O", 0.6928, 0.2476, 0.9031], ["O", 0.3509, 0.1878, 0.6708], ["O", 0.033, 0.4432, 0.8963], ["Hf", 0.808, 0.5975, 0.8184], ["Hf", 0.6875, 0.5319, 0.7461], ["O", 0.4831, 0.0108, 0.67], ["O", 0.2905, 0.6922, 0.9063], ["O", 0.4855, 0.5116, 0.6698], ["O", 0.6358, 0.8789, 0.8549], ["O", 0.8593, 0.9929, 0.7302], ["O", 0.012, 0.7318, 0.8072], ["O", 0.4131, 0.2524, 0.9029], ["O", 0.7032, 0.967, 0.9094], ["O", 0.972, 0.3127, 0.7253], ["Sn", 0.2223, 0.815, 0.8837], ["O", 0.8793, 0.8652, 0.9102], ["Hf", 0.5383, 0.1906, 0.701], ["O", 0.8214, 0.9615, 0.7992], ["Hf", 0.2182, 0.0093, 0.8074], ["O", 0.6717, 0.1517, 0.7882], ["O", 0.999, 0.013, 0.6693], ["O", 0.9875, 0.2887, 0.7831], ["O", 0.1642, 0.3475, 0.8395], ["O", 0.5021, 0.9944, 0.9618], ["Hf", 0.8904, 0.879, 0.7606], ["O", 0.54, 0.1135, 0.8457], ["O", 0.9971, 0.9841, 0.9624], ["O", 0.8359, 0.6586, 0.6702], ["O", 0.4528, 0.9707, 0.9038], ["Hf", 0.632, 0.7902, 0.8135], ["O", 0.5055, 0.3487, 0.7223], ["O", 0.5325, 0.6758, 0.9108], ["O", 0.1999, 0.6741, 0.8475], ["O", 0.4201, 0.1377, 0.7852], ["Hf", 0.3017, 0.8366, 0.7005], ["O", 0.8326, 0.1602, 0.6689], ["O", 0.2231, 0.9455, 0.852], ["O", 0.7594, 0.4314, 0.783], ["Hf", 0.5081, 0.7002, 0.7017], ["Hf", 0.1626, 0.4966, 0.9347], ["O", 0.1831, 0.9595, 0.9082], ["Sn", 0.9518, 0.6147, 0.7003], ["Hf", 0.9649, 0.1402, 0.6986], ["O", 0.4304, 0.5931, 0.8413], ["Hf", 0.9682, 0.1595, 0.8208], ["O", 0.1678, 0.3468, 0.9617], ["O", 0.5181, 0.8387, 0.7874], ["O", 0.0156, 0.5028, 0.9618], ["O", 0.7977, 0.4399, 0.7245], ["Hf", 0.498, 0.8297, 0.9322], ["O", 0.3481, 0.1543, 0.9613], ["Hf", 0.9054, 0.0562, 0.9302], ["O", 0.6862, 0.5444, 0.8991], ["O", 0.3237, 0.5093, 0.7189], ["O", 0.8445, 0.6695, 0.9623], ["O", 0.0688, 0.0589, 0.8383], ["O", 0.3421, 0.6957, 0.67], ["O", 0.8129, 0.4554, 0.8493], ["O", 0.1634, 0.3189, 0.6694], ["O", 0.4608, 0.8298, 0.7264], ["O", 0.1626, 0.2221, 0.7247], ["O", 0.3377, 0.6663, 0.9624], ["O", 0.6198, 0.6563, 0.7296], ["O", 0.495, 0.4884, 0.9622], ["Hf", 0.4871, 0.9854, 0.7641], ["O", 0.8479, 0.1766, 0.8516], ["O", 0.8871, 0.7093, 0.7355], ["O", 0.0648, 0.1502, 0.9015], ["O", 0.758, 0.7201, 0.8443], ["O", 0.1634, 0.8258, 0.9636], ["Sn", 0.4991, 0.1566, 0.9318], ["O", 0.6524, 0.8257, 0.6695], ["Hf", 0.707, 0.7689, 0.8846], ["Sn", 0.3376, 0.344, 0.6972], ["O", 0.157, 0.8291, 0.6687], ["O", 0.7258, 0.6842, 0.7842], ["O", 0.3406, 0.2109, 0.836], ["O", 0.6508, 0.1457, 0.7314], ["O", 0.1349, 0.6839, 0.7233], ["Hf", 0.0078, 0.8096, 0.9357], ["O", 0.6503, 0.3175, 0.9601], ["O", 0.5765, 0.4448, 0.8172], ["O", 0.9971, 0.5039, 0.6692], ["O", 0.3706, 0.017, 0.7252], ["Hf", 0.838, 0.4625, 0.893], ["O", 0.0849, 0.0056, 0.7755], ["O", 0.6609, 0.3237, 0.6679], ["O", 0.2913, 0.4404, 0.9026], ["Hf", 0.6603, 0.076, 0.8726], ["Sn", 0.1586, 0.6636, 0.7969], ["Hf", 0.5805, 0.2523, 0.8132], ["O", 0.655, 0.8425, 0.9626], ["Hf", 0.3704, 0.401, 0.8204], ["O", 0.3058, 0.3896, 0.7791], ["Sn", 0.2312, 0.5216, 0.8668], ["Hf", 0.1627, 0.3821, 0.7493], ["O", 0.8557, 0.1637, 0.9617], ["Hf", 0.2059, 0.1146, 0.8771], ["Hf", 0.4848, 0.4622, 0.918]]}, "definitions": "The barrier for holes is the channel's valence edge less the insulator's, and that for electrons is the insulator's conduction edge less the channel's. By our own rule, the glass's valence edge passes over one filled level for every 20 anions, which in oxides usually puts it 0.2 to 0.7 eV under the highest, and with nitrogen can put it further. Its conduction edge passes over up to as many empty levels that are spread over fewer than ten atoms.", "notes_on_the_results": {"why_null": "Most of this design's stacks have no gap, so charge can cross their interfaces and pin the line-up. The mean barriers are left null, as are those of each stack with no gap."}, "run_times": ["r²SCAN and HSE06 on the channel's crystal (8 atoms): 8 s on 16 vCPUs (Intel Xeon).", "melt, quench and vibrations of the glass with PET-MAD, 6 runs (105 atoms): 1,996 to 2,386 s each on 4 vCPUs (AMD EPYC).", "r²SCAN relaxation of the glass in the DFT code, 6 runs (105 atoms): 234 to 1,373 s each on 16 vCPUs (Intel Xeon).", "levels of the glass in the DFT code, once with HSE06 and twice with dielectric-dependent PBE0, 6 runs (105 atoms): 673 to 1,485 s each on 16 vCPUs (Intel Xeon).", "melt and quench of the insulator on the channel with PET-MAD, 10 runs (270 atoms): 1,132 to 1,553 s each on 16 vCPUs (AMD EPYC, Intel Xeon).", "r²SCAN relaxation of the stack in the DFT code, 10 runs (366 atoms): 255 to 755 s each on 16 vCPUs (Intel Xeon)."]}